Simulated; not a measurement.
{"formula": "Pt3AuB", "space_group": "R-3m", "property": "plasma frequency and Fermi velocity", "method": {"name": "r²SCAN", "program": "The DFT code and BoltzTraP2 26.3.1", "known_error": "In our tests on 28 metals, its plasma frequencies missed the measured ones by 13% in the median and were mostly too high, most of all in the magnets Fe and FeSn, at 1.7 and 2.6 times the measured."}, "notes": ["BoltzTraP2 interpolated the bands from 366 irreducible k-points. The sums over the Fermi surface are at 300 K, without spin–orbit coupling. The plasma frequency is Drude's, unscreened. All electrons are taken to have one mean free path λ, which isn't calculated. Correlations that make electrons heavier are left out."], "structure": {"cell": {"a": 5.638, "c": 15.861}, "sites": [["Pt", "18h", 0.1654, 0.8346, 0.4228], ["Au", "6c", 0, 0, 0.09], ["B", "6c", 0, 0, 0.3332]], "relaxed_in": "r²SCAN", "starting_structure": "a calculated one from the Alexandria database"}, "values": {"plasma_frequency_eV": 5.98, "rms_fermi_velocity_1e5_m_per_s": 8.01, "resistivity_times_mean_free_path_1e-16_ohm_m2": 11.7, "lowest_plasma_frequency_eV": 4.86, "highest_plasma_frequency_eV": 6.47, "resistivity_times_mean_free_path_along_best_axis_1e-16_ohm_m2": 10.1, "resistivity_times_mean_free_path_along_worst_axis_1e-16_ohm_m2": 16.7}, "ground_state": {"method": "r²SCAN", "program": "dft", "energy_above_hull_meV_per_atom": 0, "magnetic_order": "none"}, "notes_on_the_results": {"notes": ["The plasma frequency is 6.47 eV in the ab plane and 4.86 along c, with a root mean square of 5.98. On their own k-mesh, these sums have 0.31 states per eV and atom at the Fermi level.", "The resistivity times λ is 10.1 × 10⁻¹⁶ Ω m² in the ab plane and 16.7 along c, with a harmonic mean of 11.7."]}, "run_times": {"this_property": ["r²SCAN single point with band energies (10 atoms, 7×7×7 k-mesh, bands at 55 k-points): 21 s on 4 vCPUs (Intel Xeon).", "r²SCAN single point with band energies, 4 runs (10 atoms, 7×7×7 k-mesh): from 13 s (bands at 366 k-points) to 24 s (bands at 320 k-points) on 16 vCPUs (Intel Xeon), summing to 72 s.", "BoltzTraP2, band interpolation and Boltzmann transport, 3 runs (10 atoms): from 7 s (5 bands, 55 irreducible k-points) to 9 s (6 bands, 189 irreducible k-points) on 4 vCPUs (AMD EPYC), summing to 23 s.", "Together these used 22 vCPU-minutes."]}}